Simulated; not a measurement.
{"formula": "Ag2HgSiTe4", "space_group": "I-42m", "property": "lattice thermal conductivity", "of": {"temperature_K": 600}, "method": {"name": "the phonons' Boltzmann equation with three-phonon, four-phonon and isotope scattering, and wave-like tunnelling between branches, on forces from r²SCAN+rVV10", "program": "The DFT code, phono3py 4.13 and FourPhonon 1.3, with our own scripts for the force constants", "known_error": "In our tests near 300 K, some in PBEsol, crystals that were too anharmonic for this method or had imaginary modes came out at 0.3 to 4 times the measured value."}, "notes": ["The crystal is taken as perfectly ordered, and any mixing of its elements on one kind of site, as in a solid solution, would usually lower the conductivity, and greatly if their masses differ widely.", "Wavevectors q are in the reciprocal axes of the conventional cell.", "The values leave out spin–orbit coupling.", "The remaining notes are on the crystal's structure and ground state.", "r²SCAN+rVV10 puts Cu's and Ag's filled d levels too high, so such a compound's gap is typically 0.6 to 1.1 eV too narrow, and can close.", "With spin–orbit coupling a gap in r²SCAN+rVV10 is usually too narrow, so it needn't be nearer the real one than the gap without."], "caution": "Some of these results are doubtful; see the notes after them.", "structure": {"cell": {"a": 6.278, "c": 12.58}, "sites": [["Ag", "4d", 0, 0.5, 0.25], ["Hg", "2a", 0, 0, 0], ["Si", "2b", 0, 0, 0.5], ["Te", "8i", 0.2271, 0.2271, 0.378]], "relaxed_in": "r²SCAN+rVV10", "starting_structure": "a calculated one, made by putting other elements into a structure from the Materials Project or the Crystallography Open Database and relaxing it with the learned potential PET-OMat"}, "values": {"conductivity_W_per_m_K": null}, "ground_state": {"method": "r²SCAN+rVV10", "program": "dft", "energy_above_hull_meV_per_atom": 15, "magnetic_order": "none"}, "notes_on_the_results": {"notes": ["The conductivity isn't settled, since in displacements as large as thermal motion's at 600 K the cubic forces are 33.8% of the harmonic ones, and we trust force constants of the lattice at rest only up to 30%. The fitted force constants give no imaginary phonon.", "Its phonons' widths are on average 18.1% of their frequencies, counting none as over 100%, where we trust this perturbation theory only up to 8%. Without four-phonon scattering, whose calculated rates are unsure once they are so high, the mean width would be 10.2%. The solution itself came to 0.27 W/(m K), as a mean over directions. That and the figures below may be far off, and count as no values. In our tests, crystals that were too anharmonic mostly came out at 0.4 to 0.9 times their measured conductivities, but CuI at 4 times. The force constants were fitted to the forces in 140 randomly displaced supercells, without the long-range forces of Born charges, for which the crystal's gap in r²SCAN+rVV10 is too narrow.", "By direction, the solution came to 0.28 W/(m K) in the plane of a and b, and 0.25 along c.", "The heat capacity is 1.32 MJ/(m³ K). In displacements as large as classical thermal motion's, the cubic forces are 34% of the harmonic ones. The strongest bonds set that figure, which says little of a loosely held atom. Over all the modes, most of which carry little heat, the phonons' widths are on average 18.1% of their frequencies, and would be 10.2% without four-phonon scattering. Four-phonon collisions make 51% of the scattering of those that carry the heat.", "Half of the heat is carried by phonons below 23 cm⁻¹, and nine tenths below 81, in a spectrum that reaches 356 and whose widest gap runs from 158 to 321. Half is carried by free paths of over 2.6 nm, in modes that hold 0.91% of the heat capacity. Half is carried by phonons that are faster than 1.1 km/s, and half by those that live longer than 1.6 ps. These medians follow whichever modes still carry the heat, so more scattering can raise them.", "By frequency, in steps of 20 cm⁻¹ from zero, the shares of the heat are 44, 24, 10, 12, 5 and 1%, with 4% above 120. By branch, counted from the lowest at each wavevector, the first 6 carry 24, 22, 6, 2, 10 and 7%, and the other 18 together 29%.", "These are the 8 modes with the largest shares of the heat on this mesh of 1,210 wavevectors, each with its number of equivalent wavevectors, its frequency, speed and lifetime, and their joint share: branch 1 at q = (1/11, 0, 1/5), ×8, 8 cm⁻¹, 1.1 km/s, 29 ps, 4.7%; branch 2 at q = (1/11, 0, 0), ×4, 8 cm⁻¹, 1.6 km/s, 22 ps, 4.5%; branch 2 at q = (1/11, 0, 1/5), ×8, 12 cm⁻¹, 1.5 km/s, 11 ps, 3.6%; branch 1 at q = (1/11, 1/11, 0), ×4, 8 cm⁻¹, 1.1 km/s, 42 ps, 3.5%; branch 1 at q = (1/11, 0, 0), ×4, 8 cm⁻¹, 1.5 km/s, 16 ps, 3.0%; branch 2 at q = (1/11, 1/11, 1/5), ×8, 11 cm⁻¹, 1.1 km/s, 17 ps, 2.8%; branch 5 at q = (1/11, 1/11, 0), ×4, 22 cm⁻¹, 2.9 km/s, 4.2 ps, 2.4%; branch 5 at q = (1/11, 0, 1/5), ×8, 23 cm⁻¹, 2.7 km/s, 2.3 ps, 2.4%. The modes nearest Γ also stand for the longer waves that the mesh misses, so their shares, and those of the lowest frequencies, depend on the mesh. The four-phonon rates are sampled at random, so the lifetime and share of a mode that is scattered mostly that way can be far off.", "It would be 94% higher without four-phonon scattering, the same with one isotope of each element, and the same by relaxation times, which treat every collision as resisting the flow. Tunnelling between modes gives 54% of it, or 0.15 W/(m K), which is left out of the shares of the heat above. Our own correction for the longest sound waves, which phono3py's mesh samples poorly, gives 6% of the conductivity. In grains of 100 nm, whose walls scatter every phonon, it is 0.26 W/(m K), or 96% as much. Of the heat in those grains, tunnelling aside, half is carried below 24 cm⁻¹ and nine tenths below 84, and the lowest three branches carry 48%. With the bulk crystal's tunnelling, the conductivity within such a grain is 0.27 W/(m K) along a, 0.27 along b and 0.24 along c. Tunnelling isn't calculated again for the mean values without four-phonon scattering, with one isotope of each element and in grains, but is held at 0.15 W/(m K).", "By the fitted force constants, the lowest optical mode at Γ is 17 cm⁻¹, moving the atoms mostly perpendicular to c, with 39% of its kinetic energy on Hg, 32% on Te and 28% on Ag; and the lowest mode of the waves that double the cell, at the zone-boundary point q = (0, 0, 1), is 13 cm⁻¹, with 62% of its kinetic energy on Ag and 38% on Te. Under 40 cm⁻¹ the fit can be off by tens of cm⁻¹, and can hide a weak instability.", "At 600 K its phonons are strongly damped. Heat then also shifts their frequencies, which is left out, and can change the value by a third or more.", "A separate calculation of its harmonic spectrum, by frozen waves, found no imaginary mode at its own wavevectors."]}, "run_times": {"this_property": ["Drawing of randomly displaced supercells: 1 s on 4 vCPUs (AMD EPYC).", "r²SCAN+rVV10 single point, 144 runs: from 21 s (32 atoms, 24 k-points) to 2.6 min (40 atoms, 60 k-points) on 16 vCPUs, summing to 86 min.", "phono3py and FourPhonon, phonon Boltzmann transport with three-phonon scattering and randomly sampled four-phonon processes, after a fit of force constants to given forces (8 atoms, 1,210 three-phonon q-points): 2.6 min on 16 vCPUs (Intel Xeon).", "Together these used 24 vCPU-hours."]}}